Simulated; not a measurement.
{"material": "Ni₃Ga₇ with Fe on 2 of 6 Ni sites", "family": "alloyed compounds of solder joints and wire bonds", "design": {"compound": "Ni3Ga7", "pad_additive": "Fe", "pad_percent": 40, "solder_additive": "none", "solder_percent": 40}, "formula": "Ni2FeGa7", "started_from": "a structure of the plain compound from a list of calculated crystals, which a learned potential may have relaxed", "space_group_of_that_start": "Im-3m", "method": "r²SCAN, at 0 K, with the cell and atoms relaxed and without spin–orbit coupling", "check_against_measurements": {"summary": "For plain compounds the change of volume passed its check against diffraction, where differences between two missed by 1.6 percentage points (root mean square, 106 crystals), or 2.1 for those of Fe and Co (19). So did an additive's effect on it in alloys without Fe or Co, missing by 0.8 in 10 series. The heat was compared with calorimetry on 52 crystals, and on 11 additions, whose effects it missed by 3.7 kJ for each mole of atoms, against a bar of 2.5, and the energy above rivals is unchecked.", "properties": {"change of volume": {"bar": "missed, with an error in an additive's effect of 1.01 percentage points in alloys with Fe or Co, the only ones that missed, against a bar of 1 and 1.7 for predicting no change", "least_change_taken_as_resolved": "2.2 percentage points"}, "heat of reaction": {"bar": "missed, with an error in a change of 11 kJ for each mole of atoms, against a bar of 8 and 27 for predicting no change", "least_change_taken_as_resolved": "11.1 kJ/mol of atoms"}}}, "warnings": "The compound is in the lowest of the ordered structures that were tried, which isn't always the one that is known, and it may form only when hot or under pressure. Most measured compounds of Cu, Ni, Fe and Co give out more heat than is calculated, so a positive heat needn't mean that one doesn't form. The rivals are the elements and a list of binary compounds, calculated in the same way, with no solid solutions or ternary compounds. Phonons aren't tested.", "volume_change_on_forming_from_the_solid_elements_percent": -10.44, "heat_of_formation_kJ_per_mole_of_atoms": -15.85, "energy_above_its_rivals_kJ_per_mole_of_atoms": 8.74, "rivals_lowest_mixture_by_shares_of_the_atoms": {"Ga": 0.1, "FeGa3": 0.4, "Ni2Ga3": 0.5}, "largest_move_of_an_atom_on_relaxing_angstrom": 0.08, "largest_strain_of_the_cells_shape_percent": 0.2, "passes_the_test_of_stability": false, "test_of_stability": "On relaxing, no atom moves by over 0.6 Å and the cell's shape strains by at most 12%. The crystal also lies at most 5 kJ for each mole of atoms above its rivals, or, if the compound without additives already lies above its own rivals, at most 5 kJ more than that.", "volume_cubic_angstrom_per_atom": 14.969, "density_g_per_cm3": 7.336, "structure_before_relaxing": {"cell_angstrom": [[0.0, 5.9301, 5.9301], [4.1932, 0.0, 5.9301], [4.1932, 5.9301, 0.0]], "symbols": ["Ga", "Ga", "Ga", "Ga", "Ga", "Ga", "Ga", "Ga", "Ga", "Ga", "Ga", "Ga", "Ga", "Ga", "Fe", "Fe", "Ni", "Ni", "Ni", "Ni"], "fractional_positions": [[0.5, 0.25, 0.75], [0.25, 0.5, 0.5], [0.75, 0.5, 0.5], [0.75, 0.75, 0.75], [0.25, 0.25, 0.25], [0.5, 0.75, 0.25], [0.0, 0.67759, -0.0], [-0.0, 0.0, 0.67759], [0.32241, 0.67759, 0.0], [0.67759, 0.0, 0.32241], [0.67759, 0.32241, -0.0], [0.32241, 0.0, 0.67759], [0.0, -0.0, 0.32241], [0.0, 0.32241, -0.0], [0.0, 0.65074, 0.34926], [0.65074, 0.0, -0.0], [0.34926, -0.0, 0.0], [0.65074, 0.34926, 0.34926], [0.34926, 0.65074, 0.65074], [0.0, 0.34926, 0.65074]]}, "structure_after_relaxing": {"cell_angstrom": [[0.0, 5.9573, 5.9501], [4.2229, -0.0, 5.9501], [4.2229, 5.9573, -0.0]], "symbols": ["Ga", "Ga", "Ga", "Ga", "Ga", "Ga", "Ga", "Ga", "Ga", "Ga", "Ga", "Ga", "Ga", "Ga", "Fe", "Fe", "Ni", "Ni", "Ni", "Ni"], "fractional_positions": [[0.50174, 0.25455, 0.74545], [0.25455, 0.50174, 0.49826], [0.74839, 0.50234, 0.49766], [0.74886, 0.74886, 0.75114], [0.24886, 0.24886, 0.25114], [0.50234, 0.74839, 0.25161], [0.00213, 0.67817, -0.00213], [0.00107, -0.00141, 0.67982], [0.32018, 0.67949, -0.00107], [0.67817, 0.00213, 0.32183], [0.67949, 0.32018, 0.00141], [0.31993, -0.00062, 0.68007], [-0.00141, 0.00107, 0.32051], [-0.00062, 0.31993, 0.00062], [0.00179, 0.64131, 0.35869], [0.64131, 0.00179, -0.00179], [0.34976, 0.00141, -0.00141], [0.65034, 0.35171, 0.34966], [0.35171, 0.65034, 0.64829], [0.00141, 0.34976, 0.65024]]}, "additives_sites": "One ordered arrangement, the lowest that the learned potential PET-MAD found on relaxing candidates. It also gave the starting volume.", "moments_from_a_parallel_start_bohr_magnetons": [-0.01, -0.01, -0.01, -0.03, -0.03, -0.01, -0.02, -0.01, -0.01, -0.02, -0.01, 0.02, -0.01, 0.02, 2.08, 2.08, 0.05, -0.0, -0.0, 0.05], "unused_percentage": "Where the design's additive is \"none\", nothing is added, and the percentage beside it has no effect.", "run_times": ["search of arrangements with the learned potential PET-MAD (20 atoms): 31 s on 16 vCPUs (AMD EPYC).", "r²SCAN relaxation of the cell, 4 runs (20 atoms): 826 to 2,195 s each on 16 vCPUs (Intel Xeon)."]}